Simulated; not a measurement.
{"formula": "AlCr2S4", "space_group": "Fd-3m", "property": "orbital make-up of the electronic states", "method": {"name": "r²SCAN, with Löwdin's projections of the states", "program": "our DFT code", "known_error": "In our tests on 61 crystals, our DFT code and VASP agreed within 0.05 eV on a centre and 1 point on a share nine times in ten, but another choice of orbitals often changes a share by 10 to 60% of itself, and typically moves a centre by 0.1 eV, or by 0.3 for an early metal's d and 0.7 for a metal's p."}, "notes": ["Our DFT code projects the states on free atoms' orbitals, made orthogonal by Löwdin's method, and our own script averages over energy, so counts and shares are approximate.", "A shell's centre is the mean energy of the middle 80% of its filled states, over all its element's atoms, and its marks are the means around their 10% and 90% points. Its count includes its share of the bonds, so a formally empty shell has one too.", "Energies are from the Fermi level, and states are counted down to −17 eV. A shell may have gaps between its marks, so its centre is a mean and needn't be a level. Weight in a distant band can pull a mark far out, and the centre too.", "Densities of states are of both spins, and are converged to about 5%, except beside narrow peaks and in dips. Those at the Fermi level are averaged over about 0.1 eV, so beside a steep edge they take in its tail.", "The rest of the states lies in shells that aren't named, such as most elements' outer s, or in no orbital, as between the atoms. Most metals' empty p shells aren't projected on, so their neighbours' counts and shares take in part of that weight.", "The remaining notes are on the crystal's structure and ground state.", "Without a U, r²SCAN can turn an insulating sulfide or selenide with moments into a metal, as r²SCAN did GaV₄S₈ in our tests, though most such metals had no gap in HSE06 either.", "r²SCAN can give a metal moments that are too large, or that the real one lacks, and can choose the wrong order."], "caution": "The crystal's structure or ground state is in some doubt; see the notes after the results.", "structure": {"origin_choice": 2, "cell": {"a": 10.044}, "sites": [["Al", "8a", 0.125, 0.125, 0.125], ["Cr", "16d", 0.5, 0.5, 0.5], ["S", "32e", 0.2563, 0.2563, 0.2563]], "relaxed_in": "r²SCAN", "starting_structure": "a calculated one from the Alexandria database"}, "values": {"filled_shells": {"Al 3p": {"electrons_per_atom": 1.6, "centre_eV": null, "lower_mark_eV": null, "upper_mark_eV": -3.0}, "Cr 3d": {"electrons_per_atom": 4.7, "centre_eV": -3.3, "lower_mark_eV": -6.4, "upper_mark_eV": -1.6}, "S 3p": {"electrons_per_atom": 4.8, "centre_eV": -4.78, "lower_mark_eV": -7.0, "upper_mark_eV": -2.8}}, "states_at_the_fermi_level_per_eV_per_atom": 0.42, "mean_states_per_eV_per_atom_in_ranges_from_the_fermi_level": {"−1.5 to 0 eV": 0.095, "−0.3 to 0 eV": 0.34, "0 to 0.3 eV": 0.45, "0 to 1.5 eV": 0.53}, "shares_at_the_fermi_level_percent": {"Cr 3d": 59, "S 3p": 21, "Al 3p": 5, "the rest": 15}, "states_at_the_fermi_level_per_eV_per_atom_of_its_element": {"Al 3p": 0.15, "Cr 3d": 0.86, "S 3p": 0.15}}, "ground_state": {"method": "r²SCAN", "program": "our DFT code", "energy_above_hull_meV_per_atom": 28, "magnetic_order": "ferromagnetic", "kind_of_order_is_decided_in_this_method": false}, "notes_on_the_results": {"notes": ["Part of Al 3p lies far down, among the s bands, which pull its lower mark down to −14.8 eV, and can pull its centre too, which comes out at −8.52 eV, so neither is given as a value.", "Within 1.5 eV of the Fermi level the density of states, per eV and atom and averaged over about 0.1 eV, is highest (0.75) at +0.45 eV. It stays above half of that from −0.08 to +0.88 eV. Unaveraged, it is under 0.002, as in a gap or a very light band, from about −1.63 to −0.68 eV.", "The remaining notes are on the crystal's structure and ground state.", "The magnetic order is undecided, since the lowest states are too close to rank with confidence."]}, "run_times": {"this_property": ["Our DFT code, r²SCAN single point with density of states (14 atoms, 6×6×6 k-mesh, 12×12×12 k-mesh for the density of states, spin-polarised): 21 s on 16 vCPUs (AMD EPYC)."]}}